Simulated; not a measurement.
{"film": "Mo", "face": "Mo(110)", "precursor": "MoCp2Cl2", "co_reactants": ["SiH(CH3)3"], "abbreviations": {"CpH": "cyclopentadiene, C5H6", "Cp": "cyclopentadienyl, C5H5"}, "about": "A calculated cycle of thermal atomic layer deposition (ALD), in growth on one face of the film itself, so it says nothing of nucleation on another material. Its values are calculated, and use a measurement only where they say so. The precursor and the process may never have been tried, and volatility wasn't calculated. * marks an adsorbed species, (g) a gas and (s) a solid. Formulas show which atoms are joined, and no multiple bonds.", "caveat": "In rev-vdW-DF2's tests of this slab with Cl, CO and an adatom, a finer k-mesh than the energies' moved an energy of adsorption by up to 0.03 eV (1.5%), a wider cell (where the site was the same) by 0.02 eV (0.8%), and more held layers by 0.02 eV (0.9%), where the percentages are of those energies' mean size. ", "series": ["Thermal ALD on Mo(110) with SiH(CH3)3, in which the metal's precursor changes", "Thermal ALD on Mo(110) from MoCp2Cl2, in which the co-reactant changes", "Thermal ALD from MoCp2Cl2 and SiH(CH3)3, in which the film or its face changes"], "conditions": "MoCp2Cl2 at 10 Pa for 2 s, then SiH(CH3)3 at 100 Pa for 10 s, each followed by 5 s in vacuum.", "method": {"slab": "The slab was cut from the crystal at rev-vdW-DF2's lattice (a = 3.149 Å), and is 6.7 Å thick, with its lowest 50% of atoms held.", "dft": "Plane-wave PAW DFT in our DFT code. Each adsorbed fragment and each step was calculated alone on a slab about 11 to 14 Å wide. Learned potentials proposed poses and paths, and rev-vdW-DF2 gave the structures and the adsorbates' harmonic vibrations. r²SCAN+rVV10, optB88-vdW and RPBE are single points on those. optB88-vdW is close kin to rev-vdW-DF2, so their agreement shows little. RPBE has no dispersion, and can leave a molecule unbound on those structures, which acts as a false barrier to its landing, so its kinetics means little for bulky precursors.", "network": "The steps were listed by rule: the loss of each ligand, the scissions of small fragments, chosen transfers of H and of ligands, and the ways to volatile products. A step outside that list may be faster. A metal complex or silane that any of our cycles doses is taken only in the pose in which it lands, even where a step makes it on the face. Some have a form that is lower by 0.2 to about 2 eV, so such a step can be far too slow. A larger ligand breaks down only by the one or two routes that a rough search with the learned potential PET-MAD found easiest, and takes H in one order. That choice matters: for one Ru precursor, adding other cycles' carbon fragments cut the growth 7 to 600 times, and the precursor's own deposition thousands of times.", "rates": "Harmonic transition-state theory, on the adsorbates' own modes less a saddle's lowest, with those under 50 cm⁻¹ raised to that, and ideal gases with their full entropy. There's no tunnelling, and equivalent paths count once. Diffusion and a molecule's landing in its adsorbed state are assumed to have no barrier. An atom joins or leaves a solid, with no barrier, as a bare adatom. On a flat face a lone one usually lies well above the solid, so the last ligand may leave more easily at a real step or island. A metal atom can also do so with one of the face's O, as at a kink, and in a further run with one halogen. Either can give etching, which may or may not be real. Where DFT's layers of a compound film's own elements, or of Al or Zn, gather into islands, atoms also pass straight between those and the solids, which can speed etching as well as growth, though a step's values are a lone adatom's. Other atoms first have to leave theirs.", "simulation": "Our own mean-field rate equations, with 15 sites a nm² and nothing fitted to measurements, ran from the clean face for up to 100 cycles. Residues can go on building up for thousands, so even a growth that isn't marked as still changing may later fall, or stop. By-products never return, one with a metal, Si or B but no C or H leaves no faster than its vapour pressure in that functional allows (where it isn't also a reactant, and the calculated solids and 100 Pa of O2 can make it up; RPBE's is often many powers of ten above the others', and can give false etching), and the face keeps its structure. In a cycle, residues stay on top and block the face, and a solid that their chemical potentials favour is only noted. The precursor was also run by itself, on the steps that all its cycles on this face share, and once more with its metal's carbides, nitrides, oxides and phosphides free to grow and one atomic layer of the film within reach. Any carbon of its own can also become graphite, with no barrier, in a third such run, and in no other. In those three its own O, and its N except on a nitride, are crowded as its other fragments are. No other solid has a surface of its own, so the model can miss the growth of an oxide that ends a real window. The cycles ended sooner only where they repeated exactly, or were very slow to integrate. Any others are marked as still changing if their deposit varied by over 5% plus 0.005 atoms a nm² in the last 30, unless they swing. A swing's mean can depend on the time steps. Si or B that nothing takes up stays adsorbed, so its dose limits itself by assumption. Bare foreign adatoms that are under 1e-20 a site name no solid, unless the face also holds islands of them, or bare carbon chains.", "crowding": "A fragment's binding weakens as in DFT's layers of it, or of one with the same two or more atoms other than H, and steeply beyond the densest, which a small cell can make too sharp for a large ligand. Any other, and NH3, is raised by the layer's spreading pressure times its van der Waals footprint, and if it's volatile by at most its binding. Any attraction in DFT's layers is left out, unless single atoms gather into islands. A gas with a calculated vapour pressure counts as volatile above 1e-4 Pa, a sharp switch that can itself start or stop the growth. Only this cycle's own layers lend their curves, so another cycle on this face may crowd the same fragment differently. A molecule that may lie on top of the layer takes almost no room, so one that evaporates slowly can pile up past a layer. A metal complex's saddle is raised as its reactants are, and any other by the mean of its two sides. There are no hydrogen bonds between unlike species, so NH3 and H2O are hindered too much. In 5678 of our rev-vdW-DF2 calculations of a fragment or a saddle in a layer of another, made after this rule was chosen, the mean rise was 0.52 eV, and 0.80 eV by this rule, whose mean error was 0.50 eV (77% of the rises' mean size). 40% of those layers were of O, CO, Cl or F, and 75% on pure metals. A full layer can jam, since a step's products need their whole size in it, which can give a false lack of growth. Growth can be very sensitive to those sizes: making one residue 7% smaller cut one cycle's a hundredfold, and giving fragments that differ only in H their own sizes, in place of one, moved some onsets by over 200 K, in several functionals alike. The model also assumes that H crowds only H, that bare metal atoms crowd only each other, that a co-reactant's own O, N, halogen, Si, B, Al or Zn species crowd only each other (but for O beside a halide or oxide precursor), and that all the rest crowd each other. In DFT's layers those groups do crowd each other. The assumption stands in for a real layer's defects and for reactions on top of it, so the groups' amounts can add up to more than a real face holds. One further run has a single group. Where a layer was calculated in two cells, and its lone fragment binds more strongly in the wider one than in the narrower, that gain is left out, as is any smaller repulsion."}, "checks_against_measurements": ["This model missed our pass mark against published processes (70% of each outcome right, and temperatures within 50 K, better than guessing their median and 75% in order). So did an earlier version, whose cases guided its changes. It ran at its own doses, on flat faces, and is fitted to no case, but wasn't built blind to any. Growth counted, self-limited or not, at any temperature that the paper tried, unless one foreign solid stayed favoured. The figures are rev-vdW-DF2's. Its new cases are too few for a pass. Of 6 processes that grew the metal, it grew it in 3, but all of those are just old cases with one more dose. In 6 that grew an oxide or a nitride, it grew no metal, but nothing else either. For 7 precursors, its temperatures of decomposition were a mean 219 K from the published ones (42% of the absolute temperature; +162 K with its sign), or 120 K (23%; +40 K) if their carbon can become graphite, against 85 K for guessing their median. Many of the published ones are only upper bounds, and one is disputed. On the old cases, which are no test of the changes, it grew the metal in 19 of the 24 that did (RPBE in 4, and rev-vdW-DF2 in 2 if every adsorbate crowds every other), and wrongly in 3 of the 11 that didn't. It was off by 78 K (16%; +58 K) in 18 lowest reported temperatures of growth, against 47 K for guessing, and by 267 K (50%; +255 K) in 8 of decomposition, or 126 K (24%; +37 K) with graphite, against 86 K. Temperatures outside 50 to 650 °C count as those ends, and without graphite 9 of the 15 precursors didn't decompose below 650 °C. Most of the processes that grew the metal burn the ligands of Ru, Rh or Ir, and none confirms the model's growth from a chloride, or of a silicide or an aluminide.", "Against the tabulated enthalpies of 26 whole reactions of 12 precursors (halides, carbonyls and RuO₄), for each molecule of precursor, the mean absolute error was 1.57 eV (47% of the mean size) in rev-vdW-DF2, 1.59 (47%) in r²SCAN+rVV10, 1.94 (57%) in optB88-vdW and 1.76 (52%) in RPBE. Every one was too far uphill in every method, so the methods' spread doesn't show this error. VASP repeated three of them in all but RPBE, and was a further 0.05 to 0.36 eV uphill (2% to 13% of the error). In rev-vdW-DF2, 93 differences between them of over 0.3 eV (5.1 on average) were 15% off, and 95% had the right sign. So rev-vdW-DF2 missed our pass mark (0.5 eV and 15%). For 3 that burn two precursors' ligands, the mean absolute error was 5.53 eV (8.9% of the mean size) in rev-vdW-DF2, 4.46 (7.1%) in r²SCAN+rVV10, 5.67 (9.1%) in optB88-vdW and 4.88 (7.8%) in RPBE. So rev-vdW-DF2 missed our pass mark (the same).", "Against 15 barriers of small molecules on Ru, Rh, Ir and NiAl, derived from measurements (three are those of functionals that match molecular beams, one of them RPBE), the mean absolute error was 0.41 eV (46% of the mean size) in rev-vdW-DF2, 0.50 (55%) in r²SCAN+rVV10, 0.35 (39%) in optB88-vdW and 0.16 (18%) in RPBE. On average rev-vdW-DF2 put the 7 from the gas 0.56 eV (77%) too low, the 5 splittings on the surface 0.29 eV (31%) too low and the 3 recombinations 0.28 eV (22%) too high. In rev-vdW-DF2, 29 differences between them of over 0.2 eV (0.87 on average) were 58% off, and 86% had the right sign. So rev-vdW-DF2 missed our pass mark (0.2 eV and 25%, with differences under 50% off and 85% right in sign). RPBE met it. Trends between faces are barely tested. No measured case had a halogen, a precursor or a large ligand, or was on Mo or a silicide.", "Against 9 binding energies of H, O and small molecules on Ru, Rh and Ir, derived from measurements, the mean absolute error was 0.33 eV (29% of the mean size) in rev-vdW-DF2, 0.49 (43%) in r²SCAN+rVV10, 0.33 (29%) in optB88-vdW and 0.29 (25%) in RPBE. In rev-vdW-DF2, all of them were too strong. RPBE's error is mostly that of NH₃ and two alkanes, which it binds too weakly or not at all. In rev-vdW-DF2, 7 differences between them of over 0.2 eV (0.61 on average) were 25% off, and 100% had the right sign. So rev-vdW-DF2 missed our pass mark (0.2 eV and 25%, with differences under 50% off and 85% right in sign). Trends between faces are barely tested. No measured case had a halogen, a precursor or a large ligand, or was on Mo or a compound."], "this_network": {"fragments": 92, "steps": {"with a saddle": 112, "with no saddle on their lowest proposed path": 6, "with an estimated top": 14, "dropped, since a fragment of theirs falls apart by itself": 3, "left out for want of a value": 2}, "layers": 13, "left_out": ["MoCl* + H* → Mo* + HCl*", "SiCl* + H* → HCl* + Si*"]}, "how_steps_are_given": "Each functional's list is the reaction energy and the barrier (electronic, in eV), and log10 of the rate constant per second at 200, 300 and 400 °C. All are for the bare face, and count from reactants that lie apart, so crowding changes them. A rate is the constant times each reactant's coverage, and a landing's is for one site at its dose's pressure. The bonds and the prefactor are rev-vdW-DF2's, and the prefactor goes with the electronic barrier at 300 °C. The lists of fastest steps rank only scissions, chosen transfers and desorption, and not additions or most other reverse steps, which may be faster.", "cycle": {"simulation": "rev-vdW-DF2's at 400 °C", "outcome": "no growth of Mo, with solid C favoured", "route": "A closed route for one unit of film, which doesn't run at any useful rate. It's pieced together from the commonest steps in any of that simulation's cycles, with a preference for taking up a co-reactant and for ordinary by-products.", "net": {"reaction": "MoCp2Cl2(g) + 2 SiH(CH3)3(g) → Mo(s) + 2 SiCl(CH3)3(g) + 2 CpH(g)", "electronic energy, and free energy at 200, 300 and 400 °C with each gas at 1 bar, in eV": {"rev-vdW-DF2": [-0.85, -1.69, -1.87, -2.05], "r²SCAN+rVV10": [-0.78, -1.63, -1.81, -1.98], "optB88-vdW": [-0.78, -1.62, -1.8, -1.98], "RPBE": [-1.35, -2.19, -2.37, -2.54]}, "agreement": "The functionals agree on the sign at 300 °C, where they differ by up to 0.57 eV, or 29% of its mean size.", "by_other_methods": {"about": "Enthalpy at 298 K, partly from measurement. The gases and the solid's free atoms are in each method, in Gaussians, with rev-vdW-DF2's vibrations. The atoms condense by their elements' measured enthalpies of sublimation (CRC Handbook, 2000), and a compound forms from its elements in rev-vdW-DF2. It has no spin–orbit coupling, whose lowering of a heavy atom would put deposition further downhill. No rate or simulation uses it. Against the tabulated enthalpies of 12 reductions of gaseous halides and oxides by H₂, the mean absolute error was 0.46 eV (20% of the mean size) in ωB97M-V, 0.55 (23%) in ωB97M(2) and 0.35 (15%) in CCSD(T). So ωB97M-V missed our pass mark (0.5 eV and 15%). On the 26 reactions by which the slabs' methods were checked, the mean absolute error was 0.72 eV (21% of the mean size) in ωB97M-V, 0.85 (25%) in ωB97M(2) and 0.32 (9.4%) in CCSD(T). On the 3 that burn ligands, the mean absolute error was 1.68 eV (2.7% of the mean size) in ωB97M-V, 1.68 (2.7%) in ωB97M(2) and 0.32 (2.1%) in CCSD(T) (on the 1 that gave a value). No scored case had Rh or Ir.", "enthalpy_at_25_°C_eV": {"CCSD(T)": -1.28, "ωB97M-V": -1.68, "ωB97M(2)": -0.87}}}, "doses": [{"dose": "MoCp2Cl2", "sum": "MoCp2Cl2(g) + CCHCHCC* → Mo(s) + 2 CpH(g) + 5/2 C2* + 2 Cl*", "steps": [{"step": "MoCp2Cl2(g) → MoCp2Cl2*", "rev-vdW-DF2": [-3.28, 0.0, 3.7, 3.6, 3.6], "r²SCAN+rVV10": [-3.61, 0.0, 3.7, 3.6, 3.6], "optB88-vdW": [-3.09, 0.0, 3.7, 3.6, 3.6], "RPBE": [-0.93, 0.0, 3.7, 3.6, 3.6]}, {"step": "MoCp2Cl2* → MoCp2* + 2 Cl*, with no saddle by assumption", "note": "Many starts of MoCp2Cl2* fell apart as they relaxed on the learned potential PET-MAD, so the simulation lets it split and rejoin with no saddle, beside any path that has one. DFT didn't test that.", "reaction_energy_eV": {"rev-vdW-DF2": -3.55, "r²SCAN+rVV10": -3.77, "optB88-vdW": -3.45, "RPBE": -3.28}}, {"step": "MoCp2* → Mo(Cp)* + (Cp)*", "rev-vdW-DF2": [-0.1, 0.43, 8.1, 9.0, 9.7], "r²SCAN+rVV10": [-0.09, 0.48, 7.5, 8.6, 9.3], "optB88-vdW": [-0.06, 0.29, 9.6, 10.3, 10.8], "RPBE": [0.15, 0.16, 11.0, 11.4, 11.8], "bonds_at_the_saddle": "Mo–C 3.42 Å", "log10_prefactor": 12.8}, {"step": "Mo(Cp)* → Mo* + (Cp)*", "rev-vdW-DF2": [-0.03, 0.15, 11.0, 11.3, 11.5], "r²SCAN+rVV10": [-0.05, 0.18, 10.7, 11.1, 11.3], "optB88-vdW": [-0.07, 0.11, 11.4, 11.7, 11.9], "RPBE": [-0.12, 0.11, 11.4, 11.6, 11.8], "bonds_at_the_saddle": "Mo–C 3.27 Å", "log10_prefactor": 12.6}, {"step": "CCHCHCC* → CHCC* + CHC*", "rev-vdW-DF2": [-0.28, 1.07, 2.7, 4.6, 5.9], "r²SCAN+rVV10": [-0.41, 1.03, 3.1, 4.9, 6.1], "optB88-vdW": [-0.2, 1.16, 1.7, 3.7, 5.1], "RPBE": [-0.21, 1.17, 1.6, 3.6, 5.1], "bonds_at_the_saddle": "C–C 1.90 Å", "log10_prefactor": 13.9}, {"step": "CHCC* → C2* + CH*", "rev-vdW-DF2": [-0.85, 0.48, 8.3, 9.1, 9.8], "r²SCAN+rVV10": [-0.97, 0.49, 8.2, 9.1, 9.7], "optB88-vdW": [-0.89, 0.47, 8.4, 9.2, 9.8], "RPBE": [-0.89, 0.48, 8.3, 9.2, 9.8], "bonds_at_the_saddle": "C–C 1.95 Å", "log10_prefactor": 13.4}, {"step": "CHC* → C2* + H*", "rev-vdW-DF2": [-0.15, 1.0, 3.8, 5.5, 6.6], "r²SCAN+rVV10": [-0.21, 1.02, 3.6, 5.3, 6.5], "optB88-vdW": [-0.14, 1.05, 3.3, 5.1, 6.3], "RPBE": [-0.1, 1.05, 3.3, 5.0, 6.3], "bonds_at_the_saddle": "C–H 1.39 Å", "log10_prefactor": 14.3}, {"step": "CH* → C* + H*", "rev-vdW-DF2": [-0.01, 1.11, 2.3, 4.2, 5.5], "r²SCAN+rVV10": [-0.03, 1.18, 1.5, 3.5, 4.9], "optB88-vdW": [0.04, 1.17, 1.6, 3.6, 5.0], "RPBE": [0.16, 1.24, 0.9, 3.0, 4.5], "bonds_at_the_saddle": "C–H 1.53 Å", "log10_prefactor": 13.9}, {"step": "(Cp)* + H* → CpH*", "times": "2", "rev-vdW-DF2": [0.68, 0.93, 3.5, 5.2, 6.4], "r²SCAN+rVV10": [0.73, 0.98, 2.9, 4.7, 6.0], "optB88-vdW": [0.66, 0.98, 3.0, 4.7, 6.0], "RPBE": [0.63, 0.95, 3.3, 5.0, 6.2], "bonds_at_the_saddle": "C–H 1.48 Å", "log10_prefactor": 13.3}, {"step": "CpH* → CpH(g)", "times": "2", "rev-vdW-DF2": [2.52, 2.52, -8.9, -4.2, -0.9], "r²SCAN+rVV10": [2.81, 2.81, -12.0, -6.7, -3.1], "optB88-vdW": [2.36, 2.36, -7.2, -2.8, 0.3], "RPBE": [1.12, 1.12, 6.1, 8.1, 9.6], "log10_prefactor": 18.0}, {"step": "2 C* → C2*", "times": "1/2", "rev-vdW-DF2": [-0.13, 1.65, -4.3, -1.3, 0.9], "r²SCAN+rVV10": [-0.1, 1.72, -5.0, -1.9, 0.4], "optB88-vdW": [-0.21, 1.57, -3.5, -0.6, 1.4], "RPBE": [-0.35, 1.39, -1.5, 1.1, 2.8], "bonds_at_the_saddle": "C–C 2.06 Å", "log10_prefactor": 13.2}, {"step": "Mo* → Mo(s)", "reaction_energy_eV": {"rev-vdW-DF2": -1.12, "r²SCAN+rVV10": -1.18, "optB88-vdW": -1.03, "RPBE": -0.99}}]}, {"dose": "SiH(CH3)3", "sum": "2 SiH(CH3)3(g) + 5/2 C2* + 2 Cl* → 2 SiCl(CH3)3(g) + CCHCHCC*", "steps": [{"step": "SiH(CH3)3(g) → SiH(CH3)3*", "times": "2", "rev-vdW-DF2": [-0.42, 0.0, 5.0, 4.9, 4.9], "r²SCAN+rVV10": [-0.55, 0.0, 5.0, 4.9, 4.9], "optB88-vdW": [-0.48, 0.0, 5.0, 4.9, 4.9], "RPBE": [0.44, 0.44, -2.6, -1.7, -1.0]}, {"step": "SiH(CH3)3* → Si(CH3)3* + H*, with no saddle by assumption", "times": "2", "note": "Many starts of SiH(CH3)3* fell apart as they relaxed on the learned potential PET-MAD, so the simulation lets it split and rejoin with no saddle, beside any path that has one. DFT didn't test that.", "reaction_energy_eV": {"rev-vdW-DF2": -1.48, "r²SCAN+rVV10": -1.64, "optB88-vdW": -1.29, "RPBE": -1.11}}, {"step": "Si(CH3)3* + Cl* → SiCl(CH3)3*", "times": "2", "rev-vdW-DF2": [1.63, 1.99, -7.7, -3.9, -1.2], "r²SCAN+rVV10": [1.81, 2.19, -9.8, -5.7, -2.7], "optB88-vdW": [1.45, 1.88, -6.5, -2.9, -0.4], "RPBE": [1.03, 1.64, -4.0, -0.9, 1.4], "bonds_at_the_saddle": "Si–Cl 2.46 Å", "log10_prefactor": 13.6}, {"step": "SiCl(CH3)3* → SiCl(CH3)3(g)", "times": "2", "rev-vdW-DF2": [0.68, 0.68, 9.2, 10.3, 11.0], "r²SCAN+rVV10": [0.79, 0.79, 8.0, 9.3, 10.2], "optB88-vdW": [0.77, 0.77, 8.3, 9.6, 10.4], "RPBE": [-0.2, 0.0, 13.0, 13.1, 13.1], "log10_prefactor": 16.3}, {"step": "C2* + H* → CHC*", "rev-vdW-DF2": [0.15, 1.15, 1.3, 3.4, 4.9], "r²SCAN+rVV10": [0.21, 1.24, 0.4, 2.6, 4.2], "optB88-vdW": [0.14, 1.19, 0.9, 3.0, 4.6], "RPBE": [0.1, 1.15, 1.3, 3.4, 4.9], "bonds_at_the_saddle": "C–H 1.39 Å", "log10_prefactor": 13.5}, {"step": "C2* → 2 C*", "times": "1/2", "rev-vdW-DF2": [0.13, 1.78, -5.2, -2.0, 0.3], "r²SCAN+rVV10": [0.1, 1.82, -5.6, -2.3, 0.1], "optB88-vdW": [0.21, 1.78, -5.1, -1.9, 0.4], "RPBE": [0.35, 1.74, -4.7, -1.5, 0.7], "bonds_at_the_saddle": "C–C 2.06 Å", "log10_prefactor": 13.7}, {"step": "C* + H* → CH*", "rev-vdW-DF2": [0.01, 1.12, 1.5, 3.6, 5.0], "r²SCAN+rVV10": [0.03, 1.21, 0.5, 2.7, 4.3], "optB88-vdW": [-0.04, 1.13, 1.4, 3.5, 4.9], "RPBE": [-0.16, 1.08, 1.9, 3.9, 5.3], "bonds_at_the_saddle": "C–H 1.53 Å", "log10_prefactor": 13.4}, {"step": "C2* + CH* → CHCC*", "rev-vdW-DF2": [0.85, 1.33, -1.2, 1.3, 3.1], "r²SCAN+rVV10": [0.97, 1.46, -2.5, 0.2, 2.1], "optB88-vdW": [0.89, 1.36, -1.5, 1.0, 2.8], "RPBE": [0.89, 1.37, -1.6, 1.0, 2.8], "bonds_at_the_saddle": "C–C 1.95 Å", "log10_prefactor": 13.0}, {"step": "CHCC* + CHC* → CCHCHCC*", "rev-vdW-DF2": [0.28, 1.34, -1.6, 0.9, 2.7], "r²SCAN+rVV10": [0.41, 1.44, -2.6, 0.1, 2.0], "optB88-vdW": [0.2, 1.36, -1.7, 0.8, 2.6], "RPBE": [0.21, 1.38, -2.0, 0.6, 2.4], "bonds_at_the_saddle": "C–C 1.90 Å", "log10_prefactor": 12.8}]}]}, "competing_reactions": {"fastest_steps_of_each_reactant_and_ligand": {"MoCp2Cl2*": [{"step": "MoCp2Cl2* → Mo(cyclo[CCHCHCHCH])CpCl2* + H*", "note": "In DFT further bonds parted beyond its top.", "rev-vdW-DF2": [-3.82, 0.02, 13.0, 13.1, 13.1], "r²SCAN+rVV10": [-4.05, 0.02, 13.0, 13.1, 13.1], "optB88-vdW": [-3.72, 0.03, 13.0, 13.0, 13.0], "RPBE": [-3.12, 0.03, 13.0, 13.0, 13.0], "bonds_at_the_saddle": "C–H 1.42 Å", "log10_prefactor": 13.2}, {"step": "MoCp2Cl2* → MoCp2* + 2 Cl*, with no saddle by assumption", "values": "as above"}, {"step": "MoCp2Cl2* → MoCpCl2* + (Cp)*", "note": "Its top isn't a converged saddle, but is held where a learned potential's was. In DFT further bonds parted beyond its top.", "rev-vdW-DF2": [-2.91, 0.1, 11.6, 11.8, 12.0], "r²SCAN+rVV10": [-3.16, 0.11, 11.6, 11.8, 11.9], "optB88-vdW": [-2.91, 0.08, 11.9, 12.0, 12.2], "RPBE": [-2.74, 0.1, 11.7, 11.9, 12.0], "log10_prefactor": 12.7}, {"step": "MoCp2Cl2* → MoCp2Cl2(g)", "rev-vdW-DF2": [3.28, 3.28, -18.5, -12.2, -7.8], "r²SCAN+rVV10": [3.61, 3.61, -22.1, -15.1, -10.3], "optB88-vdW": [3.09, 3.09, -16.6, -10.6, -6.4], "RPBE": [0.93, 0.93, 6.5, 8.5, 9.8], "log10_prefactor": 16.6}], "SiH(CH3)3*": [{"step": "SiH(CH3)3* → Si(CH3)3* + H*, with no saddle by assumption", "values": "as above"}, {"step": "SiH(CH3)3* → SiH(CH3)3(g)", "rev-vdW-DF2": [0.42, 0.42, 11.4, 12.1, 12.6], "r²SCAN+rVV10": [0.55, 0.55, 10.1, 11.0, 11.6], "optB88-vdW": [0.48, 0.48, 10.8, 11.6, 12.1], "RPBE": [-0.44, 0.0, 13.0, 13.1, 13.1], "log10_prefactor": 15.8}, {"step": "SiH(CH3)3* → Si(CH3)3* + H*", "note": "Its top isn't a converged saddle, but is held where a learned potential's was.", "rev-vdW-DF2": [-1.48, 0.17, 9.8, 10.1, 10.2], "r²SCAN+rVV10": [-1.64, 0.15, 10.0, 10.2, 10.4], "optB88-vdW": [-1.29, 0.22, 9.2, 9.6, 9.8], "RPBE": [-1.11, 0.32, 8.2, 8.7, 9.1], "log10_prefactor": 11.5}], "(Cp)*": [{"step": "(Cp)* → CHCHCHCHCH*", "rev-vdW-DF2": [-0.53, 0.63, 6.7, 7.8, 8.6], "r²SCAN+rVV10": [-0.61, 0.65, 6.6, 7.7, 8.5], "optB88-vdW": [-0.52, 0.66, 6.4, 7.6, 8.4], "RPBE": [-0.46, 0.69, 6.2, 7.4, 8.2], "bonds_at_the_saddle": "C–C 2.00 Å", "log10_prefactor": 13.4}, {"step": "(Cp)* → cyclo[CCHCHCHCH]* + H*", "rev-vdW-DF2": [-0.31, 0.75, 6.2, 7.3, 8.2], "r²SCAN+rVV10": [-0.41, 0.75, 6.2, 7.4, 8.2], "optB88-vdW": [-0.29, 0.8, 5.7, 6.9, 7.8], "RPBE": [-0.27, 0.78, 5.9, 7.1, 8.0], "bonds_at_the_saddle": "C–H 1.51 Å", "log10_prefactor": 14.0}]}, "the_precursor_alone": {"about": "One dose and purge of the precursor on the clean face at 400 °C, in rev-vdW-DF2's simulation.", "gases_given_off_less_taken_up_per_nm2": {"H2(g)": 5.6, "MoCp2Cl2(g)": -1.1}, "left_on_each_nm2": {"C2*": 5.2, "Cl*": 2.2, "C*": 0.76}, "one_of_its_routes": "MoCp2Cl2(g) → Mo(s) + 5 H2(g) + 5 C2* + 2 Cl*", "steps": [{"step": "MoCp2Cl2(g) → MoCp2Cl2*", "values": "as above"}, {"step": "MoCp2Cl2* → MoCp2* + 2 Cl*, with no saddle by assumption", "values": "as above"}, {"step": "MoCp2* → Mo(Cp)* + (Cp)*", "values": "as above"}, {"step": "Mo(Cp)* → Mo* + (Cp)*", "values": "as above"}, {"step": "(Cp)* → CHCHCHCHCH*", "times": "2", "values": "as above"}, {"step": "CHCHCHCHCH* → CHCHCCHCH* + H*", "times": "2", "rev-vdW-DF2": [-0.44, 0.43, 10.5, 11.0, 11.4], "r²SCAN+rVV10": [-0.53, 0.4, 10.7, 11.2, 11.6], "optB88-vdW": [-0.42, 0.48, 9.9, 10.5, 11.0], "RPBE": [-0.38, 0.49, 9.8, 10.5, 10.9], "bonds_at_the_saddle": "C–H 1.54 Å", "log10_prefactor": 14.8}, {"step": "CHCHCCHCH* → CHCHCCH* + CH*", "times": "2", "rev-vdW-DF2": [-0.7, 0.56, 7.8, 8.7, 9.4], "r²SCAN+rVV10": [-0.83, 0.51, 8.3, 9.2, 9.8], "optB88-vdW": [-0.64, 0.67, 6.5, 7.7, 8.6], "RPBE": [-0.72, 0.61, 7.2, 8.2, 9.0], "bonds_at_the_saddle": "C–C 1.90 Å", "log10_prefactor": 13.6}, {"step": "CHCHCCH* → C2H2* + CHC*", "times": "2", "rev-vdW-DF2": [-0.95, 0.41, 8.9, 9.6, 10.1], "r²SCAN+rVV10": [-1.09, 0.4, 9.0, 9.7, 10.2], "optB88-vdW": [-0.95, 0.46, 8.4, 9.2, 9.8], "RPBE": [-0.97, 0.46, 8.4, 9.2, 9.8], "bonds_at_the_saddle": "C–C 1.85 Å", "log10_prefactor": 13.2}, {"step": "C2H2* → CHC* + H*", "times": "2", "rev-vdW-DF2": [-0.03, 1.07, 3.5, 5.3, 6.5], "r²SCAN+rVV10": [-0.08, 1.12, 3.0, 4.8, 6.1], "optB88-vdW": [-0.01, 1.1, 3.2, 5.0, 6.3], "RPBE": [0.01, 1.12, 3.0, 4.9, 6.2], "bonds_at_the_saddle": "C–H 1.69 Å", "log10_prefactor": 14.7}, {"step": "CHC* → C2* + H*", "times": "4", "values": "as above"}, {"step": "CH* → C* + H*", "times": "2", "values": "as above"}, {"step": "2 C* → C2*", "values": "as above"}, {"step": "2 H* → H2*, with no saddle by assumption", "times": "5", "note": "Many starts of H2* fell apart as they relaxed on the learned potential PET-MAD, so the simulation lets it split and rejoin with no saddle, beside any path that has one. DFT didn't test that.", "reaction_energy_eV": {"rev-vdW-DF2": 1.01, "r²SCAN+rVV10": 1.13, "optB88-vdW": 0.99, "RPBE": 0.95}}, {"step": "H2* → H2(g)", "times": "5", "rev-vdW-DF2": [0.4, 0.4, 10.5, 11.1, 11.6], "r²SCAN+rVV10": [0.49, 0.49, 9.5, 10.3, 10.9], "optB88-vdW": [0.35, 0.35, 11.0, 11.6, 11.9], "RPBE": [0.21, 0.21, 12.6, 12.8, 13.0], "log10_prefactor": 14.7}, {"step": "Mo* → Mo(s)", "values": "as above"}]}, "by_thermodynamics": {"about": "Each reactant's most favourable overall reaction by itself or with the film, whatever its rate, among the calculated solids and this network's gases, by rev-vdW-DF2's free energy at 300 °C.", "MoCp2Cl2": {"reaction": "20 Mo(s) + MoCp2Cl2(g) → MoCl2(s) + 10 Mo2C(s) + 5 H2(g)", "electronic energy, and free energy at 200, 300 and 400 °C with each gas at 1 bar, in eV": {"rev-vdW-DF2": [-7.6, -10.96, -11.37, -11.82], "r²SCAN+rVV10": [-6.67, -10.02, -10.44, -10.88], "optB88-vdW": [-7.22, -10.58, -10.99, -11.44], "RPBE": [-4.58, -7.94, -8.35, -8.8]}, "agreement": "The functionals agree on the sign at 300 °C, where they differ by up to 3.02 eV, or 29% of its mean size."}, "SiH(CH3)3": {"reaction": "9 Mo(s) + SiH(CH3)3(g) → Mo3Si(s) + 3 Mo2C(s) + 5 H2(g)", "electronic energy, and free energy at 200, 300 and 400 °C with each gas at 1 bar, in eV": {"rev-vdW-DF2": [-0.71, -3.59, -4.0, -4.42], "r²SCAN+rVV10": [-0.13, -3.01, -3.42, -3.84], "optB88-vdW": [-0.32, -3.21, -3.61, -4.04], "RPBE": [0.43, -2.45, -2.85, -3.28]}, "agreement": "The functionals agree on the sign at 300 °C, where they differ by up to 1.15 eV, or 33% of its mean size."}}, "decomposition_in_the_gas": {"method": "Single points in Gaussian bases in our DFT code, on PBE0-D3(BJ) structures, for the single steps that a search with the learned potential OrbMol-v2 found likeliest. Saddles have transition-state theory's rates, and bonds that break without one a ceiling, from rejoining at every collision. The rates are for 10 Pa of the vapour in 100 Pa of N2, and are forward ones alone, so less is lost where the products rejoin. Surfaces, chains and routes of several steps aren't counted, and can be far faster. Against 5 measured rates of silanes' and aluminium alkyls' eliminations at high pressure, the rates were off by a mean factor of 18.1 in ωB97M-V, 19.8 in PBE0-D3(BJ) and 86.0 in r²SCAN-D4. As free-energy barriers, in ωB97M-V, 8 differences between them of over 0.2 eV (0.68 on average) were 29% off, and 100% had the right sign. So ωB97M-V missed our pass mark (tenfold, with differences under 50% off and 85% right in sign). No transition metal's rate was checked, nor the slowing at low pressure. These rates aren't in the simulation.", "MoCp2Cl2": {"fastest_at_400_°C": "MoCp2Cl2 → MoCpCl2 + Cp", "doubts": ["Some of these results are doubtful; see the notes after them."], "log10 of a ceiling on the calculated channels' forward rate per second at 200, 300 and 400 °C": {"ωB97M-V": [-5.4, -0.6, 2.7], "PBE0-D3(BJ)": [-4.4, 0.2, 3.4], "r²SCAN-D4": [-3.2, 1.2, 4.1], "ωB97M(2)": [-11.5, -5.7, -1.6], "CCSD(T)": [-9.3, -3.8, 0.0]}, "notes_on_the_results": {"doubts": ["The fastest channel, MoCp2Cl2 → MoCpCl2 + Cp, needs a change of spin, so its real rate may be lower by many powers of ten.", "ωB97M-V's energy of MoCp2Cl2 → MoCpCl2 + Cp is 35 kJ/mol below CCSD(T)'s 307 (both electronic), so the main value is unsure.", "The energy of MoCp2Cl2 → MoCpCl2 + Cp by ωB97M(2) lies 56 kJ/mol outside the other functionals' 252 to 272 (all electronic). Either side may be wrong."]}}, "SiH(CH3)3": {"fastest_at_400_°C": "SiH(CH3)3 → Si(CH3)2 + CH4", "log10 of the calculated channels' forward rate per second at 200, 300 and 400 °C": {"ωB97M-V": [-21.5, -15.3, -10.8], "PBE0-D3(BJ)": [-20.0, -14.0, -9.5], "r²SCAN-D4": [-19.3, -13.0, -8.4], "ωB97M(2)": [-22.0, -15.7, -11.0], "CCSD(T)": [-21.1, -14.9, -10.3]}}}}, "simulated_growth": {"about": "Simulated every 25 °C. Growth is the metal's atoms a nm² in the last cycle, and counts from 0.15. It's unlimited, as in chemical vapour deposition, if it's over 30 or if a dose of the precursor by itself still deposits over a quarter as much after 200 to 1,900 s of it, on the shared steps, which lack any traps or routes that this cycle's add. That deposit may then still be changing, by tenfold or more. What one reactant deposits otherwise is named at about that share, and etching is a net loss of the metal. Such rates assume an endless supply of gas. Self-limited growth needn't be saturated, since the cycle may clear the residues that stop a reactant by itself. A window is where growth is self-limited, the metal's share of the deposit is within 9 at.% of the film's, the precursor doesn't go on depositing with its residues, and no foreign solid is named. One is named only if it's favoured at the end of every dose (in unlimited growth, of the precursor's), among the elements and the incomplete set of compounds, nearly all binary, that were calculated. The face also has to hold over one atom a nm² of each of its foreign elements, even if only in whole ligands, so a solid may be favoured within a window too. Of several, the one that gains most for each of its atoms is named, though another may be more stable. All four functionals put every checked deposition from a halide, a carbonyl or RuO4 too far uphill, by about half of its enthalpy's mean size, so a lack of growth, or etching, may be false even where they agree.", "doubt": "As the precursor lands, a ligand already lets go of much of its hold on the metal, so its binding includes that, and its first barriers aren't those of the whole molecule. Whether a search finds such a form is partly chance, and can make similar precursors' binding differ by over 2 eV. The precursor's carbon has no sink in the model's main runs, so any that stays shuts the face, and limits the growth by assumption. A lack of deposition by the precursor alone, or a window's upper end, is therefore no sign that it's stable. In the other limit, if its carbon can also become graphite with no barrier, which may be too easy, the precursor alone first goes on depositing at 400 °C in rev-vdW-DF2. Only bare C atoms and chains become graphite, so any other fragments can jam the face, and delay that by over 100 K.", "rev-vdW-DF2": {"outcomes": {"50 to 650 °C": "no growth of Mo, with solid C favoured"}, "°C": [100, 150, 200, 250, 300, 350, 400], "Mo in a cycle": [0, 0, 0, 0, 0, 0, 0], "Mo from the precursor alone, with no sink for its carbon": [0, 0, 0, 0, 0, 0, 0], "Mo from the precursor alone, if its residues can form solids, and its carbon graphite, with no barrier": [0, 0.0066, 0.015, 0, 0.0098, 0.058, 0.26], "C left in broken ligands by its first dose": [11, 12, 12, 12, 12, 11, 11], "at_400_°C_where_the_cycles_give_no_growth": {"left_on_each_nm2": {"C2*": 6.6, "SiCH3*": 6.4, "C*": 1.1, "Si*": 0.35}}}, "r²SCAN+rVV10": {"outcomes": {"50 to 650 °C": "no growth of Mo, with solid C favoured"}, "°C": [100, 150, 200, 250, 300, 350, 400], "Mo in a cycle": [0, 0, 0, 0, 0, 0, 0], "Mo from the precursor alone, with no sink for its carbon": [0, 0, 0, 0, 0, 0, 0], "Mo from the precursor alone, if its residues can form solids, and its carbon graphite, with no barrier": [0.015, 0, 0.018, 0.13, 2.2, 16, 49], "C left in broken ligands by its first dose": [12, 12, 12, 12, 12, 12, 11], "at_400_°C_where_the_cycles_give_no_growth": {"left_on_each_nm2": {"C2*": 6.7, "SiCH3*": 6.3, "C*": 0.6, "SiCl*": 0.27}}}, "optB88-vdW": {"outcomes": {"50 to 650 °C": "no growth of Mo, with solid C favoured"}, "°C": [100, 150, 200, 250, 300, 350, 400], "Mo in a cycle": [0, 0, 0, 0, 0, 0, 0], "Mo from the precursor alone, with no sink for its carbon": [0, 0, 0, 0, 0, 0, 0], "Mo from the precursor alone, if its residues can form solids, and its carbon graphite, with no barrier": [0.011, 0, 0.01, 0, 0.0076, 0.042, 0.18], "C left in broken ligands by its first dose": [11, 12, 12, 11, 11, 11, 11], "at_400_°C_where_the_cycles_give_no_growth": {"left_on_each_nm2": {"SiCH3*": 6.6, "C2*": 6.5, "C*": 1.3}}}, "RPBE": {"outcomes": {"50 to 650 °C": "no growth of Mo, with solid C favoured"}, "°C": [100, 150, 200, 250, 300, 350, 400], "Mo in a cycle": [0, 0, 0, 0, 0, 0, 0], "Mo from the precursor alone, with no sink for its carbon": [0, 0, 0, 0, 0, 0, 0], "Mo from the precursor alone, if its residues can form solids, and its carbon graphite, with no barrier": [0, 0, 0, 0, 0, 0.0073, 0.057], "C left in broken ligands by its first dose": [10, 9.9, 10, 9.6, 9.0, 9.0, 9.2], "at_400_°C_where_the_cycles_give_no_growth": {"left_on_each_nm2": {"C2*": 6.9, "SiCH3*": 6.2, "Si*": 0.6, "C*": 0.56}}}, "rev-vdW-DF2, if every adsorbate crowds every other": {"50 °C": "no growth of Mo, with solid MoC favoured", "75 to 650 °C": "no growth of Mo, with solid C favoured"}, "rev-vdW-DF2, if a metal atom can join or leave the film with one halogen, as at a kink": {"50 to 650 °C": "no growth of Mo, with solid C favoured"}}, "one_simulated_cycle": {"about": "Cycle 100 of rev-vdW-DF2's simulation at 400 °C, on each nm². Only the largest amounts are given.", "doses": [{"dose": "MoCp2Cl2", "gases_given_off_less_taken_up": {}, "left_after_its_purge": {"C2*": 6.6, "SiCH3*": 6.4, "C*": 1.1, "Si*": 0.35, "CCHCHCC*": 0.056}}, {"dose": "SiH(CH3)3", "gases_given_off_less_taken_up": {}, "left_after_its_purge": {"C2*": 6.6, "SiCH3*": 6.4, "C*": 1.1, "Si*": 0.35, "CCHCHCC*": 0.057}}]}, "simulated_window_up_to_400_°C": {"rev-vdW-DF2": "none", "r²SCAN+rVV10": "none", "optB88-vdW": "none", "RPBE": "none", "agreement": "No functional has one.", "rev-vdW-DF2, if every adsorbate crowds every other": "none", "rev-vdW-DF2, if the steps whose tops weren't found have no barrier": "none", "rev-vdW-DF2, if a metal atom can join or leave the film with one halogen, as at a kink": "none"}}